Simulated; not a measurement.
{"formula": "Nb4AlSnC2", "space_group": "P-6m2", "property": "optical response and colour of a metal", "method": {"name": "r²SCAN", "program": "dft", "known_error": "In our tests on 21 metals, its reflectance near 633 nm missed the measured one by 4 percentage points in the median, but by 19 to 28 in copper, TiN and AuAl₂, and in an earlier test by 38 in VN."}, "notes": ["The spectrum is that of independent particles, without local fields or spin–orbit coupling. The free electrons' damping isn't calculated, but taken as 0.1 eV. The transitions between bands are smeared by 0.1 eV, and their lifetimes, which would smooth peaks and dips, are left out.", "A reflectance is a flat surface's at normal incidence, and the colour is that of its mirror reflection in daylight. They and ε are means over polarisations. The film is free-standing and has that mean ε, and the sunlight is AM1.5G. The sphere is far smaller than the wavelength, and a value for a range is a mean over photon energy. The dip is the lowest clear local minimum from 390 to 750 nm, and its place is only rough.", "The lowest plasmon is taken as the first energy at which ε₁ rises through zero with an ε₂ under 2, or under 5 if that zero is sharp. The strongest peak of energy loss can lie far higher. Over 8 eV ε₁ often grazes zero, so the plasmon can be many eV wide, and another zero could have counted. Its energy hasn't been tested against measurement."], "structure": {"cell": {"a": 3.177, "c": 13.906}, "sites": [["Nb", "2g", 0, 0, 0.3315], ["Nb", "2h", "1/3", "2/3", 0.1589], ["Al", "1a", 0, 0, 0], ["Sn", "1d", "1/3", "2/3", 0.5], ["C", "2i", "2/3", "1/3", 0.2452]], "relaxed_in": "r²SCAN", "starting_structure": "a calculated one, made by putting other elements into a structure from the Materials Project or the Crystallography Open Database and relaxing it with the learned potential PET-OMat"}, "values": {"unscreened_plasma_energy_of_free_electrons_eV": 4.67, "least_unscreened_plasma_energy_over_polarisations_eV": 2.02, "polarisation_of_plasmon_and_onset": "across c", "lowest_plasmon_eV": 18.24, "interband_onset_eV": null, "reflectance_percent": {"450 nm": 48, "550 nm": 46, "633 nm": 46, "650 nm": 46}, "permittivity_at_633_nm": {"ε1": 3.9, "ε2": 17}, "dip_in_reflectance": {"wavelength_nm": 570, "reflectance_percent": 45}, "interband_ε2": {"0.5 eV": 44, "0.75 eV": 38, "1 eV": 40, "1.25 eV": 27, "1.5 eV": 17, "2 eV": 17, "3 eV": 16, "5 eV": 13}, "colour_CIELAB": {"L*": 74, "a*": 0, "b*": -2, "C*": 2}, "sunlight_absorbed_by_an_opaque_piece_percent": 43, "daylight_through_a_10_nm_film_percent": 26, "width_of_hyperbolic_range_eV": 0.0, "absorption_of_a_small_sphere_in_water_um2_per_um3": {"400 to 700 nm": 13, "700 to 1350 nm": 5.8}, "mean_interband_ε2_from_800_to_2500_nm": 33}, "ground_state": {"method": "r²SCAN", "program": "dft", "energy_above_hull_meV_per_atom": 17, "magnetic_order": "none"}, "notes_on_the_results": {"notes": ["The free electrons' plasma energy is 4.67 eV (5.5 across c and 2.0 along c). The plasmon is given for light polarised across c, where the crystal conducts best. That polarisation's ε₁ first rises through zero at 1.85 eV, but with an ε₂ of 11 that is too damped to count as a plasmon. The lowest zero that is sharp, or has little loss, is the plasmon at 18.24 eV.", "Up to 8 eV, the mean ε₂ of the transitions between bands has a local peak of 48 at 0.9 eV. For light polarised across c, the ε₂ of the transitions between bands is already over 1 at 0.3 eV, the lowest energy that is looked at, so no onset is given. A clear window, in which it stays under 1 just above the plasmon, is looked for only where the plasmon lies under 5 eV.", "At 633 nm, by axis, ε is 2.3 + 11i across c and 6.9 + 28i along c. Depending on the polarisation, it reflects 41% across c and 56% along c, a contrast of 15 points.", "Between 0.5 and 5 eV, a small sphere of it in water absorbs with its most prominent peak at 1.78 eV, where its cross-section for each volume is 14 μm² per μm³ and ε is −2.1 + 10i for the polarisation that absorbs most. By 5 eV that cross-section has risen further, to 36. The sphere's plasmon needs ε₁ near −3.5 and a small ε₂.", "From 4.80 eV to 5.68 eV, ε₁ is negative for one polarisation and positive for another, and that is the widest of several such stretches. But to count as hyperbolic it has to be larger in size than ε₂ in both, and no such range is 0.05 eV wide. Within that stretch it comes nearest at 5.46 eV, where ε is −2.2 + 12i across c and 2.6 + 15i along c."]}, "run_times": {"this_property": ["r²SCAN single point with independent-particle optics (8 atoms, 784 k-points, 98 bands, k·p interpolation between the k-points): 67 s on 4 vCPUs (AMD EPYC)."]}}